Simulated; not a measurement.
{"formula": "PbTe", "space_group": "Fm-3m", "property": "point defect", "of": {"defect": "Sb on Te's site"}, "method": {"name": "HSE06 supercell at one k-point, with the atoms held where r²SCAN+rVV10 left them after a search in PBEsol, and corrected for its size", "program": "VASP 6.6.1, with our DFT code for the band gap and the permittivities, and pydefect 0.10.1 for the correction", "known_error": "Only two deep acceptors' levels were checked, which were 0.06 and 0.13 eV deeper than measured."}, "notes": ["Charges from +1 to −1 were calculated, in a supercell of 54 atoms whose images lie 13.8 Å apart. There, at one mean-value k-point, away from Γ, VASP relaxed nine defect structures with PBEsol, and then, with r²SCAN+rVV10, the best at each charge that the defect held. A relaxation stops, often at its first step in the second functional, once it is predicted to gain under 4 meV more in the first or 8 meV in the second, and that gain is counted. One that runs out of steps may have up to 50 meV left. The size correction (after Kumagai and Oba) uses a static permittivity of over 200.", "Only the nearest neighbours are listed, so longer bonds may be left out.", "A shallow level's depth isn't the hybrid's own, since the model takes its mass and permittivity from the study in r²SCAN.", "The remaining notes are on the crystal's structure and ground state.", "The ground state's two gaps alone don't show whether spin–orbit coupling has inverted the bands.", "Without spin–orbit coupling, the gap in r²SCAN+rVV10 of a compound of Pb, Bi or Po can be far wider than the real one, as it is in PbTe and Bi₂Te₃.", "With spin–orbit coupling a gap in r²SCAN+rVV10 is usually too narrow, unless the bands are inverted, so it needn't be nearer the real one than the gap without."], "caution": "Some of these results are doubtful; see the notes after them.", "values": {"host_band_gap_eV": 1.15, "stable_charges": [0, -1], "transition_levels": [{"charges": "0/-1", "above_valence_band_eV": 0.0, "below_conduction_band_eV": 1.15, "kind": "shallow acceptor"}]}, "structure": {"cell": {"a": 6.491}, "sites": [["Pb", "4a", 0, 0, 0], ["Te", "4b", 0.5, 0.5, 0.5]], "relaxed_in": "r²SCAN+rVV10", "starting_structure": "a calculated one from the Materials Project"}, "ground_state": {"method": "r²SCAN+rVV10", "program": "our DFT code", "energy_above_hull_meV_per_atom": 0, "magnetic_order": "none"}, "notes_on_the_results": {"notes": ["VASP then ran HSE06 on three of the defect's structures and on the perfect cell, with the atoms held. Those are the states that were stable in r²SCAN or might become so, and the hybrid hasn't tested any other charge. The valence-band top is the perfect cell's highest level, moved by r²SCAN's step from its k-point to the true top, and the gap of 1.1 eV is HSE06's by our DFT code. These values leave out spin–orbit coupling, which narrows the ground state's gap by 0.93 eV.", "As the Fermi level rises through the gap, the defect's charge goes from 0 to −1. (0/−1) is shallow: no deeper state of its hole was found, and a hydrogen-like model with a calculated band mass of 0.15 free-electron masses binds it by under 0.01 eV. No positive state was found to be stable in the gap (though the crossing (+1/−1) lies only 0.10 eV inside the valence band).", "Counting from the valence-band top, the study from r²SCAN+rVV10's energies, in the same gap, has (0/−1) shallow, under 0.01 eV from the valence-band top by a hydrogen-like model.", "At a charge of −1, it has 6 Pb at 3.14 Å, where Te had 6 Pb at 3.25 Å.", "In HSE06 some of the charge is in a band at a charge of 0, so that state is left out.", "These further numbers aren't settled. A state at a charge of 0 isn't counted, since some of the charge is in a band. If it is counted, then by HSE06's own states, at +1, 0 and −1, (0/−1) lies 0.05 eV above the valence-band top. The energy of so spread a hole depends on the cell. At its one k-point, the perfect crystal's highest filled level lies 0.29 eV below the valence-band top, and the hole gains up to 0.07 eV by exchange with itself.", "The remaining notes are on the crystal's structure and ground state.", "The crystal's relaxation moved far from the starting structure.", "The crystal's relaxation began in space group Pnma with 8 atoms in the primitive cell, and ended within 0.03 Å of the higher symmetry of space group Fm-3m."]}, "run_times": {"this_property": ["Our DFT code, r²SCAN single point, 2 runs (2 atoms): 3 s (8×8×8 k-mesh) and 6 s (5×5×5 k-mesh) on 4 vCPUs (Intel Xeon).", "Our DFT code, r²SCAN single point with band energies, 3 runs (2 atoms): from 3 s (5×5×5 k-mesh, bands at 47 k-points) to 6 s (5×5×5 k-mesh, bands at 13 k-points) on 4 vCPUs, summing to 13 s.", "Our DFT code, HSE06 single point with band energies (2 atoms, 6×6×6 k-mesh, bands at 1 k-point): 8 s on 16 vCPUs (AMD EPYC).", "Our DFT code, r²SCAN DFPT Γ-point phonons, permittivity and Born charges with their ground state (2 atoms, 7×7×7 k-mesh, 11×11×11 k-mesh for the density and further k-points of its own for the field's response): 46 s on 4 vCPUs (AMD EPYC).", "Our DFT code, r²SCAN DFPT Γ-point phonons with their ground state (2 atoms, 11×11×11 k-mesh): 12 s on 4 vCPUs (AMD EPYC).", "pydefect, finite-size charge corrections, 10 runs: 2 to 3 s each on 4 vCPUs (AMD EPYC), summing to 27 s.", "Its runs, timed or not, include those on the perfect crystal, and the semilocal search for the defect's structures."]}}